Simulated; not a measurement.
{"formula": "HfS2Br2", "space_group": "P-1", "property": "one free layer's structure and bands, and the energy to peel it off the crystal", "method": {"name": "r²SCAN+rVV10, with HSE06 for the gap that is marked so", "program": "dft", "known_error": "In our tests its exfoliation energies lay within the wide scatter of measurements for three crystals and 35% under the one measurement for a fourth, the gaps of 11 monolayers were on average a fifth narrower than tunnelling spectra give on a substrate (which itself narrows them), and the ionisation energies of three dichalcogenides were within 0.15 eV of the usual values on a substrate, so that with the narrow gaps their affinities came out 0.4 to 0.6 eV too large, while wide-gap BN's ionisation energy was 1.5 eV too small. Those tests were all without HSE06."}, "notes": ["Here k is in the reciprocal vectors of the layer's cell.", "The layer's other figures leave out spin–orbit coupling.", "The shortest contact between the crystal's layers is S–Br.", "The layer was relaxed with about 14 Å of vacuum between its images, keeping its symmetry, and wasn't tested for distortions or unstable vibrations. Its cell is converged to about 0.3% by its stress, with any steps made between relaxations in fixed cells.", "The space group and the ground state are the bulk crystal's, as are the sizes of the errors in the later notes, though their warnings about the method hold for the layer too.", "The remaining notes are on the crystal's structure and ground state.", "The gap in r²SCAN+rVV10 is typically 20 to 30% too narrow, by our tests."], "caution": "Some of these results are doubtful; see the notes after them.", "structure": {"free_layer": {"layer_group_in_its_standard_setting": "c2/m11", "cell": {"a": 6.693, "b": 6.861, "gamma": 119.19}, "columns": ["element", "x", "y", "height_Å"], "atoms": [["Hf", 0.3599, 0.7197, 0.0], ["Hf", 0.6401, 0.2803, 0.0], ["S", 0.5227, 0.0, -1.984], ["S", 0.7697, 0.0, -0.74], ["S", 0.2303, 0.0, 0.74], ["S", 0.4773, 0.0, 1.984], ["Br", 0.3887, 0.4173, -1.588], ["Br", 0.9714, 0.5827, -1.588], ["Br", 0.0286, 0.4173, 1.588], ["Br", 0.6113, 0.5827, 1.588]], "relaxed_in": "r²SCAN+rVV10"}, "bulk_crystal": {"cell": {"a": 6.693, "b": 6.856, "c": 7.193, "alpha": 67.36, "beta": 68.14, "gamma": 60.89}, "sites": [["Hf", "2i", 0.1382, 0.2202, 0.0016], ["S", "2i", 0.0618, 0.583, 0.6925], ["S", "2i", 0.2386, 0.4668, 0.1187], ["Br", "2i", 0.1799, 0.9835, 0.7566], ["Br", "2i", 0.4077, 0.8458, 0.243]], "relaxed_in": "r²SCAN+rVV10", "starting_structure": "a calculated one from the Open Quantum Materials Database"}}, "values": {"exfoliation_energy_meV_per_Å2": 13.4, "exfoliation_energy_meV_per_atom": 54, "layer_band_gap_eV": 2.14, "layer_gap_is_direct": null, "layer_least_direct_gap_eV": 2.17, "layer_least_direct_gap_at": "a point near k = (0.33, −0.17)", "layer_band_gap_hse06_eV": 2.8, "layer_band_gap_with_spin_orbit_eV": 2.13, "layer_ionisation_energy_eV": 6.36, "layer_electron_affinity_eV": 4.22, "layer_magnetic_order": "none", "layer_thickness_between_outermost_nuclei_Å": 3.97, "layer_strain_when_freed_percent": 0.0, "layer_spacing_in_the_crystal_Å": 6.46, "shortest_contact_between_layers_Å": 3.61}, "ground_state": {"method": "r²SCAN+rVV10", "program": "dft", "energy_above_hull_meV_per_atom": 18, "magnetic_order": "none"}, "notes_on_the_results": {"notes": ["The layer's gap comes out indirect, with its valence top at k = (0.5, 0) and its conduction bottom at a point near k = (0.18, −0.09), but by under 0.1 eV, too little for the method to settle.", "In HSE06, by the DFT code, at the same positions and without spin–orbit coupling, the layer's gap is 2.80 eV, direct or nearly so. The crystal's gap in HSE06 is 2.53 eV.", "In the DFT code's r²SCAN+rVV10, the layer's gap is 2.13 eV with spin–orbit coupling and 2.14 eV without."]}, "run_times": {"this_property": ["r²SCAN+rVV10 single point, 6 runs (10 atoms, 80 k-points): 3 to 9 s each on 16 vCPUs, summing to 35 s.", "r²SCAN+rVV10 single point, 3 runs (10 atoms, cell with vacuum): from 7 s to 15 s (both of those: 16 k-points) on 4 vCPUs, summing to 32 s.", "r²SCAN+rVV10 relaxation in a fixed cell, 4 runs (10 atoms, 16 k-points, cell with vacuum): from 5 s (4 steps) to 11 s (5 steps) on 16 vCPUs, summing to 36 s.", "r²SCAN+rVV10 single point with band energies, 8 runs (10 atoms, cell with vacuum): from 6 s (12 k-points, bands at 17 k-points) to 16 s (16 k-points, bands at 67 k-points) on 16 vCPUs, summing to 93 s.", "HSE06 single point with band energies (10 atoms, 12 k-points, bands at 3 k-points, cell with vacuum): 12 s on 32 vCPUs (AMD EPYC).", "HSE06 single point with band energies (10 atoms, 48 k-points, bands at 3 k-points): 19 s on 16 vCPUs (Intel Xeon).", "r²SCAN+rVV10+SOC single point with band energies (10 atoms, 9 k-points, bands at 13 k-points, cell with vacuum): 8 s on 16 vCPUs (AMD EPYC).", "Together these used 59 vCPU-minutes."]}}